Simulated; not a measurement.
{"formula": "LuWO4Cl", "space_group": "P-1", "property": "lattice thermal conductivity", "of": {"temperature_K": 300}, "method": {"name": "the phonons' Boltzmann equation with three-phonon, four-phonon and isotope scattering, and wave-like tunnelling between branches, on forces from r²SCAN", "program": "The DFT code, phono3py 4.13 and FourPhonon 1.3, with our own scripts for the force constants", "known_error": "In our test of r²SCAN near 300 K on 44 crystals that are bonded in three dimensions, it lay typically 13% above single crystals' measured values and 50% above polycrystals', and one in ten was off by a factor of 2."}, "notes": ["The crystal is taken as perfectly ordered, and any mixing of its elements on one kind of site, as in a solid solution, would usually lower the conductivity, and greatly if their masses differ widely.", "The conductivity is a mean over directions, for the perfect lattice as it is at 0 K, whether or not that survives to this temperature.", "The force constants were fitted to the forces in 142 randomly displaced supercells, with Born charges found by perturbation theory with r²SCAN.", "The strongest bonds set the cubic forces' share, which says little of a loosely held atom.", "The carriers' medians are weighted by the heat that each mode carries, and that of the free path needn't be the product of the other two. These medians follow whichever modes still carry the heat, so more scattering can raise them.", "Branches are counted from the lowest at each wavevector.", "The phonons' mesh has 567 wavevectors, and a listed mode's share of the heat is that of all its equivalent wavevectors together. The modes nearest Γ also stand for the longer waves that the mesh misses, so their shares, and those of the lowest frequencies, depend on the mesh.", "Tunnelling between branches is in the conductivity, and is left out of the shares of the heat and of the medians.", "Wavevectors q are in the reciprocal axes of the conventional cell.", "The values leave out spin–orbit coupling.", "The remaining notes are on the crystal's structure and ground state.", "In a wide-gap oxide of Ti, V, Nb, Ta, Mo or W, the gap in r²SCAN is typically 0 to 15% below the measured edge of absorption, by our tests."], "structure": {"cell": {"a": 5.891, "b": 6.51, "c": 6.862, "alpha": 73.56, "beta": 76.96, "gamma": 70.64}, "sites": [["Lu", "2i", 0.2422, 0.2008, 0.3679], ["W", "2i", 0.3814, 0.3561, 0.7644], ["O", "2i", 0.0909, 0.5218, 0.701], ["O", "2i", 0.3594, 0.252, 0.0319], ["O", "2i", 0.4182, 0.4749, 0.3116], ["O", "2i", 0.4746, 0.1294, 0.6313], ["Cl", "2i", -0.0015, 0.0329, 0.7293]], "relaxed_in": "r²SCAN", "starting_structure": "a calculated one from the Materials Project"}, "values": {"conductivity_W_per_m_K": 2.7, "conductivity_by_axis_W_per_m_K": {"a": 2.5, "b": 2.9, "c": 2.5}, "principal_conductivities_W_per_m_K": [2.4, 2.5, 3.1], "isotopically_pure_conductivity_W_per_m_K": 2.7, "conductivity_in_100_nm_grains_W_per_m_K": 2.0, "conductivity_by_axis_within_one_100_nm_grain_W_per_m_K": {"a": 1.9, "b": 2.2, "c": 2.0}, "frequency_below_which_heat_is_carried_in_100_nm_grains_cm-1": {"50%": 49, "90%": 220}, "percent_of_heat_by_the_lowest_three_branches_in_100_nm_grains": 69, "lattice_thermal_diffusivity_mm2_per_s": 1.4, "isochoric_heat_capacity_MJ_per_m3_K": 1.94, "heat_carriers": {"median_free_path_nm": 24, "median_speed_km_per_s": 2.1, "median_lifetime_ps": 9.4, "percent_of_heat_capacity_that_carries_half_the_heat": 1.1}, "frequency_below_which_heat_is_carried_cm-1": {"50%": 41, "90%": 189}, "percent_of_heat_by_frequency_cm-1": {"0 to 50": 62, "50 to 100": 20, "100 to 150": 6, "150 to 200": 4, "200 to 250": 2, "250 to 300": 1, "300 to 350": 2, "over 350": 4}, "percent_of_heat_by_branch": {"1": 27, "2": 31, "3": 19, "4": 2, "5": 1, "6": 1, "7 to 42": 20}, "modes_that_carry_the_most_heat": [{"branch": 3, "at": "q = (0, 1/9, 0)", "equivalent_wavevectors": 2, "frequency_cm-1": 29, "speed_km_per_s": 4.6, "lifetime_ps": 26, "percent_of_heat": 2.2}, {"branch": 2, "at": "q = (0, 1/9, 0)", "equivalent_wavevectors": 2, "frequency_cm-1": 16, "speed_km_per_s": 3.2, "lifetime_ps": 52, "percent_of_heat": 2.2}, {"branch": 2, "at": "q = (0, 0, 1/7)", "equivalent_wavevectors": 2, "frequency_cm-1": 18, "speed_km_per_s": 2.4, "lifetime_ps": 69, "percent_of_heat": 1.9}, {"branch": 2, "at": "q = (1/9, 0, 0)", "equivalent_wavevectors": 2, "frequency_cm-1": 19, "speed_km_per_s": 2.9, "lifetime_ps": 44, "percent_of_heat": 1.6}, {"branch": 3, "at": "q = (1/9, 0, 0)", "equivalent_wavevectors": 2, "frequency_cm-1": 27, "speed_km_per_s": 3.9, "lifetime_ps": 22, "percent_of_heat": 1.5}, {"branch": 1, "at": "q = (0, 0, 1/7)", "equivalent_wavevectors": 2, "frequency_cm-1": 13, "speed_km_per_s": 2.0, "lifetime_ps": 71, "percent_of_heat": 1.5}, {"branch": 1, "at": "q = (0, 1/9, 0)", "equivalent_wavevectors": 2, "frequency_cm-1": 13, "speed_km_per_s": 2.2, "lifetime_ps": 74, "percent_of_heat": 1.5}, {"branch": 3, "at": "q = (1/9, 1/9, 0)", "equivalent_wavevectors": 2, "frequency_cm-1": 36, "speed_km_per_s": 4.5, "lifetime_ps": 15, "percent_of_heat": 1.3}], "heat_capacity_weighted_anharmonic_linewidth_percent_of_frequency": 2.6, "cubic_forces_at_classical_thermal_displacements_percent_of_harmonic": 14, "four_phonon_percent_of_heat_carrying_phonons_scattering": 12, "tunnelling_percent_of_conductivity": 9}, "ground_state": {"method": "r²SCAN", "program": "dft", "energy_above_hull_meV_per_atom": 0, "magnetic_order": "none"}, "notes_on_the_results": {"notes": ["The direction of the lowest principal value lies 35° from the normal to b and c.", "The conductivity would be 13% higher without four-phonon scattering, and 1% lower in the relaxation-time approximation.", "Our own correction for the longest sound waves, which phono3py's mesh samples poorly, gives 12% of the conductivity.", "The grains' walls are taken to scatter every phonon. The conductivity in grains includes 0.25 W/(m K) of tunnelling, which was calculated again with the walls' scattering added to the modes' widths. The values by axis within one grain include tunnelling.", "Tunnelling isn't calculated again for the mean values without four-phonon scattering and with one isotope of each element, but is held at 0.25 W/(m K).", "By the fitted force constants, the lowest optical mode at Γ is 62 cm⁻¹, with 43% of its kinetic energy on Cl, 27% on Lu, 19% on O and 12% on W; and the lowest mode of the waves that double the cell, at q = (0, 0, 1/2), is 39 cm⁻¹, with 41% of its kinetic energy on Lu, 35% on W, 12% on Cl and 12% on O. Under 40 cm⁻¹ the fit can be off by tens of cm⁻¹, and can hide a weak instability. A mode can be low because its atoms are heavy, so these shares needn't show which atom is held most loosely.", "A separate calculation of its harmonic spectrum, by frozen waves, found no imaginary mode at its own wavevectors."]}, "run_times": {"this_property": ["Drawing of randomly displaced supercells: 3 s on 4 vCPUs (Intel Xeon).", "r²SCAN single point, 68 runs: from 15 s (56 atoms, 2 k-points) to 28 s (56 atoms, 4 k-points) on 4 vCPUs (AMD EPYC), summing to 25 min.", "r²SCAN single point, 78 runs: from 9 s (70 atoms, 4 k-points) to 28 s (70 atoms, 12 k-points) on 16 vCPUs (AMD EPYC), summing to 19 min.", "r²SCAN DFPT permittivity and Born charges with their ground state (14 atoms, 48 k-points, further k-points of its own for the field's response): 19 s on 16 vCPUs (AMD EPYC).", "phono3py and FourPhonon, phonon Boltzmann transport with three-phonon scattering and randomly sampled four-phonon processes, after a fit of force constants to given forces (14 atoms, 567 three-phonon q-points): 12 min on 16 vCPUs (Intel Xeon).", "Together these used 10 vCPU-hours."]}}